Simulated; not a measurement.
{"formula": "Nd2HgO4", "space_group": "C2/m", "property": "Raman spectrum", "method": {"name": "harmonic modes at Γ, from force constants, Born charges and Raman tensors by perturbation theory in r²SCAN, with Placzek's formula for a powder's areas at 532 nm and 300 K, off resonance", "program": "Our DFT code, with our own scripts for the modes, their symmetries and their areas", "known_error": "In our tests on 40 insulators, half of 110 measured Raman lines were met within 1.4%, and nine in ten within 7%; the line of largest area was the one that is measured strongest in 8 of 10 crystals (whose spectra we took from memory), and no efficiency was set against a measured one."}, "notes": ["Strongest means of largest area. Widths aren't calculated, and a narrow line may stand taller.", "Only a few kinds of bond are examined in naming a mode's motion, so it may also stretch others.", "Our tests of these vibrations against measurement had no crystal with a partly filled 4f shell in the core.", "The values leave out spin–orbit coupling.", "The remaining notes are on the crystal's structure and ground state.", "Nd is calculated as trivalent, with its 4f electrons held in the core, so their moment and levels are left out. Its PAW file is pslibrary's, regenerated with an added f projector that was set by agreement with VASP.", "The gap in r²SCAN is usually too narrow, but the 4f levels that are left out, above all Pr's and Tb's, can really lie inside a wide gap, and make the real one narrower still.", "The ground state's values with spin–orbit coupling are our DFT code's without it, plus the changes that VASP finds in r²SCAN, since our DFT code can't add it with our PAW files that hold 4f electrons in the core."], "caution": "Some of these results are doubtful; see the notes after them.", "structure": {"cell": {"a": 13.905, "b": 3.819, "c": 10.279, "beta": 121.03}, "sites": [["Nd", "4i", 0.1198, 0, 0.4588], ["Nd", "4i", 0.3406, 0, 0.2007], ["Hg", "4i", 0.3852, 0, 0.8388], ["O", "4i", 0.0805, 0, 0.6541], ["O", "4i", 0.2706, 0, 0.3883], ["O", "4i", 0.2974, 0, 0.9417], ["O", "4i", 0.4632, 0, 0.7231]], "relaxed_in": "r²SCAN", "starting_structure": "a calculated one from the Materials Project"}, "values": {"lines_allowed_by_symmetry": 21, "strongest_line_cm-1": 639, "strongest_line_percent_of_area": 31, "strongest_line_efficiency_1e-9_per_cm_per_sr": 490, "total_efficiency_1e-9_per_cm_per_sr": 1600, "lines": [{"frequency_cm-1": 56, "symmetry": "Bg", "area_percent_of_strongest": 19, "kinetic_energy_and_motion": "Hg 90%; shifts HgO₂ groups"}, {"frequency_cm-1": 65, "symmetry": "Ag", "area_percent_of_strongest": 30, "kinetic_energy_and_motion": "Hg 72%, Nd 24%; shifts HgO₂ groups"}, {"frequency_cm-1": 85, "symmetry": "Ag", "area_percent_of_strongest": 6, "kinetic_energy_and_motion": "Hg 70%, Nd 22%; shifts HgO₂ groups"}, {"frequency_cm-1": 98, "symmetry": "Bg", "area_percent_of_strongest": 3, "kinetic_energy_and_motion": "Nd 87%"}, {"frequency_cm-1": 105, "symmetry": "Ag", "area_percent_of_strongest": 8, "kinetic_energy_and_motion": "Nd 73%, Hg 22%"}, {"frequency_cm-1": 110, "symmetry": "Bg", "area_percent_of_strongest": "<1", "kinetic_energy_and_motion": "Nd 94%"}, {"frequency_cm-1": 158, "symmetry": "Ag", "area_percent_of_strongest": 5, "kinetic_energy_and_motion": "Nd 81%"}, {"frequency_cm-1": 170, "symmetry": "Ag", "area_percent_of_strongest": 5, "kinetic_energy_and_motion": "Nd 90%"}, {"frequency_cm-1": 192, "symmetry": "Ag", "area_percent_of_strongest": 4, "kinetic_energy_and_motion": "Nd 87%"}, {"frequency_cm-1": 235, "symmetry": "Bg", "area_percent_of_strongest": 31, "kinetic_energy_and_motion": "O 98%; turns HgO₂ groups"}, {"frequency_cm-1": 253, "symmetry": "Ag", "area_percent_of_strongest": 19, "kinetic_energy_and_motion": "O 92%; stretches Nd–O"}, {"frequency_cm-1": 284, "symmetry": "Bg", "area_percent_of_strongest": 5, "kinetic_energy_and_motion": "O 94%; turns HgO₂ groups"}, {"frequency_cm-1": 306, "symmetry": "Ag", "area_percent_of_strongest": 17, "kinetic_energy_and_motion": "O 99%; stretches Nd–O"}, {"frequency_cm-1": 314, "symmetry": "Ag", "area_percent_of_strongest": 3, "kinetic_energy_and_motion": "O 88%; stretches Nd–O"}, {"frequency_cm-1": 321, "symmetry": "Bg", "area_percent_of_strongest": 1, "kinetic_energy_and_motion": "O 97%; stretches Nd–O"}, {"frequency_cm-1": 395, "symmetry": "Ag", "area_percent_of_strongest": 13, "kinetic_energy_and_motion": "O 98%; stretches Nd–O"}, {"frequency_cm-1": 408, "symmetry": "Ag", "area_percent_of_strongest": 9, "kinetic_energy_and_motion": "O 99%; stretches Nd–O"}, {"frequency_cm-1": 412, "symmetry": "Bg", "area_percent_of_strongest": 14, "kinetic_energy_and_motion": "O 98%; stretches Nd–O"}, {"frequency_cm-1": 534, "symmetry": "Ag", "area_percent_of_strongest": 10, "kinetic_energy_and_motion": "O 97%; stretches Nd–O"}, {"frequency_cm-1": 639, "symmetry": "Ag", "area_percent_of_strongest": 100, "kinetic_energy_and_motion": "O 98%; stretches Hg–O"}, {"frequency_cm-1": 661, "symmetry": "Ag", "area_percent_of_strongest": 20, "kinetic_energy_and_motion": "O 92%; stretches Hg–O antisymmetrically"}], "optical_modes_by_where_symmetry_allows_them": {"Raman": "14Ag + 7Bg", "infrared": "6Au + 12Bu"}, "mean_electronic_permittivity": 4.38}, "ground_state": {"method": "r²SCAN", "program": "our DFT code", "energy_above_hull_meV_per_atom": 0, "magnetic_order_without_4f_moments": "none"}, "notes_on_the_results": {"notes": ["In the vibration at 639 cm⁻¹, with the largest move of an atom taken as 0.1 Å, the first-order changes of length include +0.04 to +0.10 Å for Hg–O (1.98 Å long) and −0.07 to +0.01 Å for Nd–O (2.32 to 2.57 Å long, and changing most at 2.42).", "For the three strongest lines, the sites with at least 15% of the kinetic energy are: O4 (81%) in the Ag line at 639 cm⁻¹; O3 (89%) in the Bg line at 235 cm⁻¹; Hg (72%) and Nd2 (22%) in the Ag line at 65 cm⁻¹. An element's sites are numbered in the structure's order.", "With a least direct gap of only 2.85 eV in r²SCAN, the Raman strengths are rough, and in our test a gap of 1.2 eV gave ZnO the wrong strongest line. They grow fast as a gap narrows, so any error in the gap shows in them, and a laser of 2.33 eV that is near the real gap, or above it, gives other strengths, by resonance.", "A separate calculation of its harmonic spectrum, by frozen waves, found no imaginary mode at its own wavevectors."]}, "run_times": {"this_property": ["Our DFT code, r²SCAN DFPT Γ-point phonons, permittivity and Born charges with their ground state (14 atoms, 81 k-points, 160-point k-mesh for the field's response in a reduced basis): 14 min on 16 vCPUs (Intel Xeon).", "Our DFT code, r²SCAN DFPT Raman tensors and χ⁽²⁾ with their ground state (14 atoms, 108 k-points, 256-point k-mesh for the field's response in a reduced basis): 55 min on 16 vCPUs (Intel Xeon).", "Together these used 18 vCPU-hours."]}}